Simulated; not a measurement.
{"series": "Ions by the loss of OAc from InMeₙ(OAc), in the gas", "what_changes": "the number of Me ligands, n", "about": "These values are gathered from the members' own records, and the series may have further members that aren't given here. A pair of members is compared in the methods that have both. The methods disagree on it if two put it in opposite orders, each by more than any stated margin, and it's otherwise too close to tell if one is within that margin. Signs are counted likewise. A percentage is null where the mean size is within the margin. Agreement between methods doesn't show that they're right.", "quantities": [{"quantity": "the threshold at 0 K of dissociative attachment, with the electron on what is lost, in eV", "methods_and_checks": ["A threshold is the least energy that an electron has to bring for the parts at rest, with no barrier or resonance calculated, and a negative one means that the step gives out energy. Single points in PySCF, in a triple-zeta basis with diffuse functions (quadruple zeta for CCSD(T)), on ωB97X-D3(BJ) structures, with a shared spin–orbit shift and, unless the value is vertical, zero-point energy. A member may never have been made. Each ion has the lowest form that any start reached. Other isomers weren't searched for, and may lie lower. Thresholds of attachment aren't checked against measurements."], "members": [{"member": "e⁻ + In(OAc) → In + OAc⁻", "ωB97M-V": 1.19, "PBE0-D3(BJ)": 1.15, "r²SCAN-D4": 1.23, "B2GP-PLYP-D3(BJ)": 1.23, "CCSD(T)": 1.2}, {"member": "e⁻ + InMe(OAc) → InMe + OAc⁻", "ωB97M-V": -0.27, "PBE0-D3(BJ)": -0.24, "r²SCAN-D4": -0.06, "B2GP-PLYP-D3(BJ)": -0.32, "CCSD(T)": -0.32}, {"member": "e⁻ + InMe2(OAc) → InMe2 + OAc⁻", "ωB97M-V": 1.43, "PBE0-D3(BJ)": 1.32, "r²SCAN-D4": 1.36, "B2GP-PLYP-D3(BJ)": 1.4, "CCSD(T)": 1.46}], "agreement": {"margin": 0.05, "all methods": {"on_each_member's_sign": {"agree": 3, "disagree": 0}, "on_each_pair's_order": {"agree": 3, "disagree": 0}}, "PBE0-D3(BJ) against ωB97M-V": {"on_each_member's_sign": {"agree": 3, "disagree": 0}, "on_each_pair's_order": {"agree": 3, "disagree": 0}, "mean_difference": -0.04, "mean_absolute_difference_as_percent_of_the_mean_size": 6.2, "mean_absolute_difference_in_changes_between_members_as_percent_of_their_mean_size": 8.2}, "r²SCAN-D4 against ωB97M-V": {"on_each_member's_sign": {"agree": 3, "disagree": 0}, "on_each_pair's_order": {"agree": 3, "disagree": 0}, "mean_difference": 0.06, "mean_absolute_difference_as_percent_of_the_mean_size": 11.1, "mean_absolute_difference_in_changes_between_members_as_percent_of_their_mean_size": 16.5}, "B2GP-PLYP-D3(BJ) against ωB97M-V": {"on_each_member's_sign": {"agree": 3, "disagree": 0}, "on_each_pair's_order": {"agree": 3, "disagree": 0}, "mean_difference": -0.0133, "mean_absolute_difference_as_percent_of_the_mean_size": 4.2, "mean_absolute_difference_in_changes_between_members_as_percent_of_their_mean_size": 5.3}, "CCSD(T) against ωB97M-V": {"on_each_member's_sign": {"agree": 3, "disagree": 0}, "on_each_pair's_order": {"agree": 3, "disagree": 0}, "mean_difference": -0.00333, "mean_absolute_difference_as_percent_of_the_mean_size": 3.1, "mean_absolute_difference_in_changes_between_members_as_percent_of_their_mean_size": 4.7}}}, {"quantity": "the threshold at 0 K of dissociative ionisation, in eV", "methods_and_checks": ["A threshold is the least energy that an electron has to bring for the parts at rest, with no barrier or resonance calculated, and a negative one means that the step gives out energy. Single points in PySCF, in a triple-zeta basis with diffuse functions (quadruple zeta for CCSD(T)), on ωB97X-D3(BJ) structures, with a shared spin–orbit shift and, unless the value is vertical, zero-point energy. A member may never have been made. Each ion has the lowest form that any start reached. Other isomers weren't searched for, and may lie lower. The check that follows covers only the members that are marked as within it. On 16 measured thresholds of dissociative ionisation (of halomethanes, three hydrides and three carbonyls), ωB97M-V is off by a mean of 0.25 eV (2.1%), which passes the limit of 3% that was set beforehand, as do its trends."], "members": [{"member": "e⁻ + In(OAc) → In⁺ + OAc + 2 e⁻", "ωB97M-V": 10.18, "PBE0-D3(BJ)": 9.99, "r²SCAN-D4": 10.01, "B2GP-PLYP-D3(BJ)": 10.13, "CCSD(T)": 10.2}, {"member": "e⁻ + InMe(OAc) → InMe⁺ + OAc + 2 e⁻", "ωB97M-V": 10.36, "PBE0-D3(BJ)": 10.06, "r²SCAN-D4": 10.06, "B2GP-PLYP-D3(BJ)": 10.17, "CCSD(T)": 10.35}, {"member": "e⁻ + InMe2(OAc) → InMe2⁺ + OAc + 2 e⁻", "ωB97M-V": 10.47, "PBE0-D3(BJ)": 10.15, "r²SCAN-D4": 10.12, "B2GP-PLYP-D3(BJ)": 10.35, "CCSD(T)": 10.56}], "agreement": {"margin": 0.05, "all methods": {"on_each_member's_sign": {"agree": 3, "disagree": 0}, "on_each_pair's_order": {"agree": 2, "disagree": 0, "too_close_to_tell": 1}}, "PBE0-D3(BJ) against ωB97M-V": {"on_each_member's_sign": {"agree": 3, "disagree": 0}, "on_each_pair's_order": {"agree": 3, "disagree": 0}, "mean_difference": -0.27, "mean_absolute_difference_as_percent_of_the_mean_size": 2.6, "mean_absolute_difference_in_changes_between_members_as_percent_of_their_mean_size": 44.8}, "r²SCAN-D4 against ωB97M-V": {"on_each_member's_sign": {"agree": 3, "disagree": 0}, "on_each_pair's_order": {"agree": 2, "disagree": 0, "too_close_to_tell": 1}, "mean_difference": -0.273, "mean_absolute_difference_as_percent_of_the_mean_size": 2.6, "mean_absolute_difference_in_changes_between_members_as_percent_of_their_mean_size": 62.1}, "B2GP-PLYP-D3(BJ) against ωB97M-V": {"on_each_member's_sign": {"agree": 3, "disagree": 0}, "on_each_pair's_order": {"agree": 2, "disagree": 0, "too_close_to_tell": 1}, "mean_difference": -0.12, "mean_absolute_difference_as_percent_of_the_mean_size": 1.2, "mean_absolute_difference_in_changes_between_members_as_percent_of_their_mean_size": 48.3}, "CCSD(T) against ωB97M-V": {"on_each_member's_sign": {"agree": 3, "disagree": 0}, "on_each_pair's_order": {"agree": 3, "disagree": 0}, "mean_difference": 0.0333, "mean_absolute_difference_as_percent_of_the_mean_size": 0.4, "mean_absolute_difference_in_changes_between_members_as_percent_of_their_mean_size": 34.5}}}, {"quantity": "the threshold at 0 K of dissociative attachment, with the electron on what remains, in eV", "methods_and_checks": ["A threshold is the least energy that an electron has to bring for the parts at rest, with no barrier or resonance calculated, and a negative one means that the step gives out energy. Single points in PySCF, in a triple-zeta basis with diffuse functions (quadruple zeta for CCSD(T)), on ωB97X-D3(BJ) structures, with a shared spin–orbit shift and, unless the value is vertical, zero-point energy. A member may never have been made. Each ion has the lowest form that any start reached. Other isomers weren't searched for, and may lie lower. Thresholds of attachment aren't checked against measurements."], "members": [{"member": "e⁻ + In(OAc) → In⁻ + OAc", "note": "One determinant may give only part of the spin–orbit lowering of the free In⁻, so thresholds that produce it may be too high.", "ωB97M-V": 4.18, "PBE0-D3(BJ)": 3.79, "r²SCAN-D4": 3.64, "B2GP-PLYP-D3(BJ)": 4.16, "CCSD(T)": 4.14}, {"member": "e⁻ + InMe(OAc) → InMe⁻ + OAc", "ωB97M-V": 2.85, "PBE0-D3(BJ)": 2.55, "r²SCAN-D4": 2.5, "B2GP-PLYP-D3(BJ)": 2.74, "CCSD(T)": 2.78}, {"member": "e⁻ + InMe2(OAc) → InMe2⁻ + OAc", "ωB97M-V": 3.43, "PBE0-D3(BJ)": 3.18, "r²SCAN-D4": 3.06, "B2GP-PLYP-D3(BJ)": 3.33, "CCSD(T)": 3.39}], "agreement": {"margin": 0.05, "all methods": {"on_each_member's_sign": {"agree": 3, "disagree": 0}, "on_each_pair's_order": {"agree": 3, "disagree": 0}}, "PBE0-D3(BJ) against ωB97M-V": {"on_each_member's_sign": {"agree": 3, "disagree": 0}, "on_each_pair's_order": {"agree": 3, "disagree": 0}, "mean_difference": -0.313, "mean_absolute_difference_as_percent_of_the_mean_size": 9.0, "mean_absolute_difference_in_changes_between_members_as_percent_of_their_mean_size": 10.5}, "r²SCAN-D4 against ωB97M-V": {"on_each_member's_sign": {"agree": 3, "disagree": 0}, "on_each_pair's_order": {"agree": 3, "disagree": 0}, "mean_difference": -0.42, "mean_absolute_difference_as_percent_of_the_mean_size": 12.0, "mean_absolute_difference_in_changes_between_members_as_percent_of_their_mean_size": 14.3}, "B2GP-PLYP-D3(BJ) against ωB97M-V": {"on_each_member's_sign": {"agree": 3, "disagree": 0}, "on_each_pair's_order": {"agree": 3, "disagree": 0}, "mean_difference": -0.0767, "mean_absolute_difference_as_percent_of_the_mean_size": 2.2, "mean_absolute_difference_in_changes_between_members_as_percent_of_their_mean_size": 6.8}, "CCSD(T) against ωB97M-V": {"on_each_member's_sign": {"agree": 3, "disagree": 0}, "on_each_pair's_order": {"agree": 3, "disagree": 0}, "mean_difference": -0.05, "mean_absolute_difference_as_percent_of_the_mean_size": 1.4, "mean_absolute_difference_in_changes_between_members_as_percent_of_their_mean_size": 2.3}}}]}